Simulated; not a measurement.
{"formula": "NiInO3", "space_group": "R3c", "property": "lattice thermal conductivity", "of": {"temperature_K": 300}, "method": {"name": "harmonic phonons by finite displacements in r²SCAN+U", "program": "Our DFT code for the forces and phonopy 4.13 for the interpolation, with our own scripts for the force constants and sums", "known_error": "In our tests of r²SCAN, 11 of 136 crystals with a measured structure had an imaginary mode, and in 7 crystals whose lowest mode was at 20i to 73i cm⁻¹, VASP's lay within 9 cm⁻¹ of it."}, "notes": ["The electrons are smeared by 0.15 eV, which weakens any anomaly that comes from the Fermi surface.", "r²SCAN can invent an imaginary mode in a magnetic metal: in our test it gave a stable ferromagnet (hcp Co) a large one, in two programs.", "The k-points can move a metal's low modes far: in our tests a denser mesh raised one by half in one metal, and made a large imaginary one real in another.", "The spectrum is that of this magnetic state, and weak moments that the real metal lacks could hide an instability.", "The remaining notes are on the crystal's structure and ground state.", "r²SCAN+U can choose the wrong magnetic order, or give one to a crystal that really has none."], "caution": "Some of these results are doubtful; see the notes after them.", "values": {"conductivity_W_per_m_K": null}, "structure": {"cell": {"a": 5.219, "c": 13.526}, "sites": [["Ni", "6a", 0, 0, 0], ["In", "6a", 0, 0, 0.2146], ["O", "18b", 0.0163, 0.3946, 0.2601]], "relaxed_in": "r²SCAN+U (U = 2.4 eV on Ni)", "starting_structure": "a calculated one from the Alexandria database"}, "ground_state": {"method": "r²SCAN+U", "program": "our DFT code", "energy_above_hull_meV_per_atom": 83, "magnetic_order": "ferromagnetic"}, "notes_on_the_results": {"notes": ["No conductivity was calculated, since the Boltzmann equation needs every phonon to be real.", "The imaginary modes weren't calculated again with more k-points, although too few can make one where the bands are steep.", "There are imaginary modes at 2 of the 4 wavevectors that were calculated. The lowest calculated mode is 243i cm⁻¹ at Γ. It has 83% of its kinetic energy on O and 15% on Ni. O moves furthest. So the crystal, as calculated, would distort at 0 K, unless zero-point motion prevents it. Heat can make such a structure stable, which harmonic phonons can't show.", "The remaining notes are on the crystal's structure and ground state.", "The Ni ions lie on a symmetry axis and, by a rough count from the net moment, may have their d level partly filled, and no run started from a Jahn–Teller distortion that alternates from ion to ion. So r²SCAN+U could have missed a gap that needs such a distortion, or an order of the orbitals or charges.", "The crystal comes out as a metal with its U, which suits insulators: a U favours moments, and an order of charges or orbitals that would open a gap can be missed."]}, "run_times": {"this_property": ["Our DFT code, r²SCAN+U single point, 46 runs (spin-polarised): from 25 s (10 atoms, 784 k-points) to 2.4 min (20 atoms, 392 k-points) on 16 vCPUs (AMD EPYC), summing to 67 min.", "phonopy, phonon spectrum and thermal properties from given force constants (10 atoms): 2 s on 4 vCPUs (Intel Xeon).", "phonopy, phonon density of states from given force constants (10 atoms): 2 s on 4 vCPUs (Intel Xeon).", "Together these used 18 vCPU-hours."]}}